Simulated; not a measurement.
{"property": "core-level binding energies and their shifts (XPS)", "surface": "bare NiAl(110)", "species": "N2H4 (hydrazine), adsorbed whole. 1 of its N is bonded to 1 Al of the surface.", "structure_from": "r²SCAN+rVV10 in our DFT code relaxed it, after a search with a learned potential. It's the lowest structure found in which the adsorbate stays whole, and its reactions, which may lead lower, weren't searched for. In that functional it lies at -1.18 eV from the clean slab and the free adsorbate.", "series": ["Core levels after adsorption of N2H4 on bare silicides and aluminides, changing the compound"], "slab": "The slab was cut from the bulk crystal, with 4 atomic layers. The lowest 2 are held at the bulk's places. Here its cell has 32 Ni, 32 Al, 2 N and 4 H in all, on 0.92 nm², which makes 1.08 of the added species per nm².", "definition": "A binding energy is the energy that takes one electron out of that atom's core shell, with the other electrons relaxed and the nuclei held, as in the main line of an X-ray photoelectron spectrum (XPS). It counts from the Fermi level. For a shift from a gas, the clean face's work function is added. A shift is this line less the other, so that a positive one is a higher binding energy. Its initial-state part is the change in the depth of the shell's Kohn–Sham level without a hole, and its final-state part is the rest, which is negative where the hole is better screened. Satellites, multiplets and vibrations are left out.", "method": "Plane-wave PAW DFT in VASP 6.6.1, in r²SCAN, RPBE and PBEsol, all on that one structure, with a cutoff of 450 eV, real-space projectors, Gaussian smearing of 0.15 eV, a Γ-centred 3×3 mesh, and the Coulomb kernel cut off across the vacuum. The PAW files are Ni, Al_GW, N_GW and H. Each energy is the difference of two self-consistent total energies, with and without the hole (ΔSCF). The hole is spherical and has no spin, and the rest of the core is frozen. The runs have no spin. The electron goes to the Fermi level. Our own classical correction, for a charge and its mirror image with the calculated dipole, takes out the repulsion of the hole's periodic images. Charges are Bader's, from critic2, and count the hole's own. They're only a rough guide to a shift, since a hole makes its atom's basin swell, and the border between two atoms of one element moves easily. So a species' gain of Bader electrons overstates what the hole draws from the slab, most of all where its atom is bonded to the surface. A bond here is a distance within about 0.4 Å of the sum of two covalent radii.", "scale": "The calculation gives only differences, so each functional is made to match one measured line of each element, which no shift depends on: N 1s at 405.52 eV in NH3 gas (as given by Jana and Herbert, 2023); Al 2p3/2 at 72.7 eV from the Fermi level in aluminium (as given by Preobrajenski et al., 2021); Ni 2p3/2 at 852.8 eV from the Fermi level in NiAl (as given by Hsu et al., 1988).", "known_errors": "Our lab check was on faces of metals, clean and with atoms or small molecules. r²SCAN missed 19 measured shifts of the substrate's own top atoms by 0.07 eV on average, or 20% of their mean size (RPBE by 0.06 eV and PBEsol by 0.06 eV), and by 0.1 at most, and had the right sign in 15 of the 15 of 0.2 eV or more. It missed 34 binding energies by 0.20 eV on average, or 0.05% (RPBE by 0.26 eV and PBEsol by 0.27 eV), and by 0.7 at most. In a change of those from one species or surface to another it missed by 0.29 eV, or 23% of the changes' mean size. That met our own marks. It had no case like this one, with such a species on this sort of substrate, so these values' errors may be larger. The scale of Al is set in a metallic crystal, and carries over to other materials less well. On such scales r²SCAN's binding energies of gases were off from measurements by -0.1 to +0.1 eV for Sn, -1.2 to -0.3 eV for Ti, -1.1 to -0.3 eV for Cr, +0.3 to +0.4 eV for Fe and +0.2 to +0.9 eV for Co (at most 0.3%), and no other element was tested. A distance between such a line and another element's has that error too, and shifts between like compounds should be surer. On the molecules by which we chose the PAW files, r²SCAN's shifts differed on average from those of all-electron PySCF, whose whole core relaxes, by 0.04 eV for N (1%; 8 molecules; 0.02 eV in the final-state part alone), 0.15 eV for Al (6%; 6 molecules; 0.09 eV in the final-state part alone) and 0.08 eV for Ni (8%; 3 molecules; 0.23 eV in the final-state part alone). In tests on Al, Cu or Ru, a line moved by 0.02 eV on average and 0.07 at most with the holes twice as far apart, at the same coverage (6 holes, in PBEsol); by 0.01 eV on average and 0.02 at most with a finer k-mesh (6 holes, in PBEsol); by 0.04 eV on average and 0.14 at most with a cutoff of 600 eV and exact projectors (6 holes, in r²SCAN). At the top of a tall species the holes' distance moved one by 0.11 eV. No thicker slab of a metal was tested. No shift of a surface species from a free molecule was checked against measurements, and such a one also has the error of the face's vacuum level. The lines are for this coverage, and include the field of the species in the other cells. In three PBEsol tests outside metals, a quarter of the coverage moved a line by 0.14 to 0.37 eV, or 14 to 27% of the species' change to the vacuum level. A line also depends on its structure: bonds 0.02 Å shorter moved one molecule's Hf 4f by 0.22 eV.", "substrate": {"about": "Its own lines are of a hole in a supercell of 128 atoms of the bulk crystal, at the slab's calculated lattice. The scales' crystals have lattices of their own, so even a pure metal's line can differ a little from the one that sets its scale.", "binding_energy_eV": {"Ni 2p3/2": {"r²SCAN": 852.87, "RPBE": 852.87, "PBEsol": 852.87}, "Al 2p3/2": {"r²SCAN": 72.42, "RPBE": 72.48, "PBEsol": 72.46}}, "clean_face's_work_function_eV": {"r²SCAN": 4.83, "RPBE": 4.62, "PBEsol": 4.81}, "work_function_with_the_species_in_r²SCAN_eV": 4.3}, "lines": [{"line": "N 1s", "atom": "N1", "which_is": "N in N2H4, bonded to 2 H and N, and to Al of the surface", "atoms_like_it_with_itself": 1, "bond_lengths_ang": {"H": [1.02, 1.02], "N": [1.47], "surface Al": [2.06]}, "height_over_the_clean_face's_outermost_heavy_atom_ang": 2.2, "binding_energy_eV": {"r²SCAN": 400.88, "RPBE": 400.84, "PBEsol": 400.85}, "shifts": [{"from": "free N2H4's N bonded to 2 H and N", "eV": {"r²SCAN": -0.26, "RPBE": -0.47, "PBEsol": -0.34}, "initial-state_part_in_r²SCAN_eV": 2.87, "final-state_part_in_r²SCAN_eV": -3.13}], "in_r²SCAN": {"bader_charge_without_and_with_the_hole_e": [-1.02, -1.1], "species'_gain_of_bader_electrons_with_the_hole": 0.39, "correction_for_the_hole's_images_already_included_eV": -0.04}}, {"line": "N 1s", "atom": "N2", "which_is": "N in N2H4, bonded to 2 H and N", "atoms_like_it_with_itself": 1, "bond_lengths_ang": {"H": [1.02, 1.02], "N": [1.47]}, "height_over_the_clean_face's_outermost_heavy_atom_ang": 3.0, "binding_energy_eV": {"r²SCAN": 399.82, "RPBE": 399.78, "PBEsol": 399.75}, "shifts": [{"from": "free N2H4's N bonded to 2 H and N", "eV": {"r²SCAN": -1.31, "RPBE": -1.54, "PBEsol": -1.45}, "initial-state_part_in_r²SCAN_eV": 1.64, "final-state_part_in_r²SCAN_eV": -2.95}], "in_r²SCAN": {"bader_charge_without_and_with_the_hole_e": [-0.75, -0.96], "species'_gain_of_bader_electrons_with_the_hole": 0.49, "correction_for_the_hole's_images_already_included_eV": -0.06}}, {"line": "Al 2p3/2", "atom": "Al3", "which_is": "surface Al bonded to 6 Ni and 2 Al, and to N of the species", "atoms_like_it_with_itself": 1, "bond_lengths_ang": {"Ni": [2.52, 2.52, 2.52, 2.52, 2.66, 2.66], "Al": [2.88, 2.88], "species N": [2.06]}, "height_over_the_clean_face's_outermost_heavy_atom_ang": 0.2, "binding_energy_eV": {"r²SCAN": 72.67, "RPBE": 72.72, "PBEsol": 72.7}, "shifts": [{"from": "the substrate's own line", "eV": {"r²SCAN": 0.25, "RPBE": 0.25, "PBEsol": 0.24}, "initial-state_part_in_r²SCAN_eV": 0.33, "final-state_part_in_r²SCAN_eV": -0.08}], "in_r²SCAN": {"bader_charge_without_and_with_the_hole_e": [1.76, 0.34], "correction_for_the_hole's_images_already_included_eV": 0.0}}], "agreement_of_the_functionals": {"shifts_whose_sign_they_agree_on": 3, "shifts_whose_sign_they_disagree_on": 0, "their_mean_span": "0.15 eV, or 24% of the shifts' mean size"}, "clean_face's_top_atoms'_binding_energies_in_r²SCAN_eV": ["Al bonded to 6 Ni and 4 Al, 0.0 Å deep: 72.25", "Al bonded to 8 Ni and 6 Al, 2.1 Å deep: 72.27"], "structure": {"about": "In Å, with z along the outward normal. The atoms with lines are numbered, and the rest of the species and the slab's nearest atoms follow.", "cell_ang": [[11.43, 0.0, 0.0], [-5.715, 8.082, 0.0], [0.0, 0.0, 20.0]], "atoms": ["N1 0.00 0.00 0.00", "N2 0.06 1.24 0.77", "Al3 0.00 0.11 -2.06", "H 0.78 -0.58 0.31", "H -0.83 -0.50 0.31", "H -0.71 1.80 0.39", "H 0.88 1.72 0.41", "Ni 1.45 2.13 -2.43", "Ni -1.45 -1.92 -2.44", "Ni 1.45 -1.92 -2.44", "Ni -1.44 2.13 -2.43", "Ni 1.41 0.10 -4.32", "Ni -1.41 0.10 -4.32", "Al -2.87 0.11 -2.25", "Al 2.88 0.11 -2.25", "Al 0.00 2.13 -4.32", "Al 0.00 -1.92 -4.32", "Al 0.00 4.14 -2.23"]}, "run_times": ["the ground state of a slab in VASP, in PBEsol and then RPBE and then r²SCAN (70 atoms): 949 s on 16 vCPUs (Intel Xeon).", "a core hole of a slab in VASP, in PBEsol and then RPBE and then r²SCAN, 3 runs (70 atoms): 758 to 984 s each on 16 vCPUs (AMD EPYC, Intel Xeon)."]}